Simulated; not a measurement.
{"formula": "Na5Nd4Si4O16F", "space_group": "I-4", "property": "point defect", "of": {"defect": "V on Nd's site"}, "method": {"name": "r²SCAN supercell at one k-point, searched from several starting structures in PBEsol, corrected for its size, and set against HSE06's band edges", "program": "VASP 6.6.1, with our DFT code for the band edges and the permittivity, and pydefect 0.10.1 for the correction", "known_error": "Twenty-nine levels of Ti to Cu, nearly all in tetrahedral semiconductors, were 0.2 eV from measured ones on average, but both in gaps of over 3.5 eV were 0.8 too high; formation energies were 0.5 eV off for Schottky and Frenkel pairs, nearly all in halides, and a like calculation of neutral oxygen vacancies was 0.8 eV off."}, "notes": ["Charges from +2 to −2 were calculated, in a supercell of 90 atoms whose images lie 11.8 Å apart. There, at one mean-value k-point, away from Γ, VASP relaxed 28 defect structures with PBEsol, and then, with r²SCAN, the best at each charge that the defect held. A relaxation stops, often at its first step in the second functional, once it is predicted to gain under 4 meV more in the first or 8 meV in the second, and that gain is counted. One that runs out of steps may have up to 50 meV left. The size correction (after Kumagai and Oba) uses a static permittivity of 10.3 to 16.3 by axis.", "Only the nearest neighbours are listed, so longer bonds may be left out.", "The remaining notes are on the crystal's structure and ground state.", "Nd is calculated as trivalent, with its 4f electrons held in the core, so their moment and levels are left out. Its PAW file is pslibrary's, regenerated with an added f projector that was set by agreement with VASP.", "The gap in r²SCAN is usually too narrow, but the 4f levels that are left out, above all Pr's and Tb's, can really lie inside a wide gap, and make the real one narrower still."], "caution": "Some of these results are doubtful; see the notes after them.", "values": {"stable_charges": null, "transition_levels": null, "formation_energy_with_fermi_level_at_valence_band_top_eV": null, "formation_energy_with_fermi_level_in_mid_gap_eV": null}, "structure": {"cell": {"a": 11.922, "c": 5.483}, "sites": [["Na", "2a", 0, 0, 0], ["Na", "8g", 0.0887, 0.3944, 0.4849], ["Nd", "8g", 0.1171, 0.8159, 0.4788], ["Si", "8g", 0.1016, 0.2476, 0.9905], ["O", "8g", 0.0362, 0.2155, 0.7396], ["O", "8g", 0.0464, 0.184, 0.2231], ["O", "8g", 0.106, 0.3835, 0.0293], ["O", "8g", 0.2021, 0.7697, 0.0532], ["F", "2b", 0, 0, 0.5]], "relaxed_in": "r²SCAN", "starting_structure": "a calculated one from the Materials Project"}, "ground_state": {"method": "r²SCAN", "program": "our DFT code", "energy_above_hull_meV_per_atom": 0, "magnetic_order_without_4f_moments": "none"}, "notes_on_the_results": {"notes": ["The band edges are HSE06's, by our DFT code, 6.3 eV apart. Aligned by the mean electrostatic potential, HSE06's valence-band top lies 0.79 eV below r²SCAN's, and its conduction-band bottom 0.16 eV above r²SCAN's, whose gap is 5.38 eV with the supercell's settings. The 4f electrons of Nd are held in the core, so any band edge, level or trapping that they would bring is left out. Unless it is said below, a deep level stays put while those edges move, so its depth changes by that edge's shift.", "The defect's levels aren't settled, since at a charge of −2 a run didn't finish or didn't settle.", "The study goes on without counting those runs of the defect, so none of the numbers below is settled. That leaves no calculated state at a charge of −2, though one there may be stable. It may lie far lower, so any formation energy below may be far too high, and any charge beyond those that were calculated is a guess. As the Fermi level rises through the gap, the defect's charge goes from +2 to +1, then 0, then −1. (+2/+1) lies 1.48 eV above the valence-band top and 4.84 eV below the conduction-band bottom. (+1/0) lies 2.49 eV above the valence-band top and 3.83 eV below the conduction-band bottom. (0/−1) lies 3.94 eV above the valence-band top and 2.39 eV below the conduction-band bottom.", "At a charge of +2, it has 6 O at 1.87 to 2.04 Å and 1 F at 2.72 Å, where Nd had 7 O at 2.35 to 2.60 Å and 1 F at 2.60 Å (of which 1 O is now 3.29 Å away), and one O atom has moved 0.8 Å towards the defect's site. At a charge of +1, with one unpaired electron and 89% of the atoms' spin on one V, it has 6 O at 1.97 to 2.08 Å and 1 F at 2.74 Å, where Nd had 7 O at 2.35 to 2.60 Å and 1 F at 2.60 Å (of which 1 O is now 3.26 Å away), and 3 O atoms have moved 0.6 to 0.7 Å off their sites. At a charge of 0, with two unpaired electrons and 97% of the atoms' spin on one V, it has 7 O at 2.11 to 2.47 Å, where Nd had 7 O at 2.35 to 2.60 Å and 1 F at 2.60 Å (of which 1 F is now 2.95 Å away). At a charge of −1, with three unpaired electrons and 98% of the atoms' spin on one V, it has 6 O at 2.15 to 2.49 Å, where Nd had 7 O at 2.35 to 2.60 Å and 1 F at 2.60 Å (of which 1 O is now 3.23 Å away and 1 F is now 3.17 Å away), and lies 0.6 Å off the site.", "Formation energy, not settled: 1.82 eV with the Fermi level in mid-gap (−2.15 eV at the valence-band top and −0.57 eV at the conduction-band bottom), under the conditions of growth that favour the defect most, with chemical potentials, counted from the elements at 0 K, of −1.50 eV for V and −4.60 eV for Nd, in equilibrium with solid NaF from the Materials Project, solid V₂O₃ from the Materials Project, solid Na₂SiO₃ from the Materials Project and solid NaVSi₂O₆. Where the energy is below zero, the defect would form until it had moved the Fermi level.", "At a charge of +1 the defect can capture an electron from the conduction-band bottom, which frees 3.83 eV. Its luminescence isn't settled, since its levels aren't, so these numbers are only for information. The atoms then move, by 7.3 amu^½ Å in mass-weighted distance, and give 1.21 eV to phonons, so the emission peaks at 2.63 eV. Of that relaxation, 0.46 eV is the correction for the cell's size, mostly for the ions' polarisation beyond it. The motion and its forces are only those within the cell. By the forces that set off that motion, the phonons' mean energy is 78 meV, and so the Huang–Rhys factor is 15. That makes the band 0.72 eV wide at half its height in the cold, and 0.76 eV at 300 K. The two states' parabolas cross 1.4 eV up, which is the classical barrier to capture without light. Any error in HSE06's gap passes into these energies.", "At a charge of −1 at least one starting structure didn't settle, or rearranged the whole cell, and is left out. Where V has a partly filled d or f shell, its levels are less sure, since r²SCAN misplaces such a shell."]}, "run_times": {"this_property": ["Our DFT code, r²SCAN single point (30 atoms, 24 k-points): 17 s on 4 vCPUs (AMD EPYC).", "Our DFT code, HSE06 single point with band energies (30 atoms, 24 k-points, bands at 1 k-point): 2.0 min on 16 vCPUs (AMD EPYC).", "Our DFT code, r²SCAN single point with band energies (30 atoms, 81 k-points, bands at 4 k-points): 13 s on 16 vCPUs (AMD EPYC).", "Our DFT code, r²SCAN DFPT Γ-point phonons, permittivity and Born charges with their ground state (30 atoms, 24 k-points): 16 min on 16 vCPUs (AMD EPYC).", "pydefect, finite-size charge corrections, 24 runs: 2 to 3 s each on 4 vCPUs, summing to 57 s.", "Its runs, timed or not, include those on the perfect crystal, and any on an element, but not those behind its hull of competing phases."]}}